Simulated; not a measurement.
{"formula": "SrMg2ReN4", "space_group": "Pmn2_1", "property": "effective masses", "method": {"name": "r²SCAN without spin–orbit coupling or phonons, as the bare bands' conductivity masses, averaged over each edge's carriers at 300 K", "program": "The DFT code and BoltzTraP2 26.3.1", "known_error": "We have no test on magnets or on bands as narrow as its holes', whose masses depend strongly on the functional, and whose real carriers often hop as small polarons."}, "notes": ["A carrier's mass is the harmonic mean over directions.", "The distance to the next band is the least at one k-point, among the states within 0.1 eV of the edge.", "The masses are averaged over magnetic domains.", "Spin–orbit coupling on its heavy atoms can change the masses markedly.", "The moments are held in their order, which a real crystal may have lost at 300 K. Another order, even of nearly the same energy, can halve or double a heavy mass.", "Values are capped at 50 mₑ. A heavier mass is only rough, and the interpolation's noise can make it far too light.", "The remaining notes are on the crystal's structure and ground state.", "The magnetic orders were compared without spin–orbit coupling, which is strong on Re, and can change which is lowest.", "r²SCAN can choose the wrong magnetic order, or give one to a crystal that really has none."], "caution": "Some of these results are doubtful; see the notes after them.", "values": {"electron_mass_mₑ": 2.7, "electron_masses_by_direction_mₑ": {"along b": 1.5, "along c": 2.3, "along a": "over 50"}, "electron_density_of_states_mass_mₑ": 6.1, "effective_density_of_conduction_states_at_300_K_per_cm3": 3.8e+20, "distance_to_the_next_conduction_band_of_its_spin_eV": 0.0, "hole_mass_mₑ": 4.3, "hole_masses_by_direction_mₑ": {"along c": 3.1, "along a": 4.1, "along b": 7.5}, "hole_density_of_states_mass_mₑ": 8.2, "effective_density_of_valence_states_at_300_K_per_cm3": 5.9e+20, "distance_to_the_next_valence_band_of_its_spin_eV": 0.0}, "structure": {"cell": {"a": 7.465, "b": 5.711, "c": 5.504}, "sites": [["Sr", "2a", 0, 0.1881, 0], ["Mg", "4b", 0.247, 0.3232, 0.4857], ["Re", "2a", 0, 0.8019, 0.4757], ["N", "2a", 0, 0.1287, 0.5248], ["N", "2a", 0, 0.7629, 0.1401], ["N", "4b", 0.1986, 0.6605, 0.6145]], "relaxed_in": "r²SCAN", "starting_structure": "a calculated one from the Alexandria database"}, "ground_state": {"method": "r²SCAN", "program": "dft", "energy_above_hull_meV_per_atom": 59, "magnetic_order": "antiferromagnetic"}, "notes_on_the_results": {"notes": ["Electrons: 1.54 mₑ along b, 2.30 along c and 50 along a, with a harmonic mean of 2.71. Their density-of-states mass, with all bands and valleys, is 6.14 mₑ. At the edge's own wavevector, the next band of its spin lies 0.02 eV higher. Among the states within 0.1 eV of the edge, that vertical distance falls to zero.", "The gap of these bands, 0.29 eV, is well under HSE06's, 1.18, but HSE06 can overstate the gaps of such compounds, so either may be the nearer.", "The real crystal may be a metal, without these band edges.", "The magnetic cell is twice as large as the crystal's primitive cell. That folds the bands, so the next band can be the same one, brought from another wavevector.", "The remaining notes are on the crystal's structure and ground state.", "Calculated moments can open a gap as narrow as this crystal's in one that is really a metal, as r²SCAN's do in TaSe₂, though a real gap may also be wider."]}, "run_times": {"this_property": ["r²SCAN single point with band energies, 7 runs (32 atoms, 200 k-points, spin-polarised): from 62 s (bands at 37 k-points) to 8.8 min (bands at 320 k-points) on 16 vCPUs (Intel Xeon), summing to 31 min.", "BoltzTraP2, band interpolation and Boltzmann transport (32 atoms, 12 bands, 532 irreducible k-points): 18 s on 4 vCPUs (AMD EPYC).", "Together these used 8.2 vCPU-hours."]}}